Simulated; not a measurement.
{"formula": "Ba6PS2I3", "space_group": "C2/m", "property": "orbital make-up of the electronic states", "method": {"name": "r²SCAN+rVV10, with Löwdin's projections of the states", "program": "our DFT code", "known_error": "In our tests on 61 crystals, our DFT code and VASP agreed within 0.05 eV on a centre and 1 point on a share nine times in ten, but another choice of orbitals often changes a share by 10 to 60% of itself, and typically moves a centre by 0.1 eV, or by 0.3 for an early metal's d and 0.7 for a metal's p."}, "notes": ["Our DFT code projects the states on free atoms' orbitals, made orthogonal by Löwdin's method, and our own script averages over energy, so counts and shares are approximate.", "A shell's centre is the mean energy of the middle 80% of its filled states, over all its element's atoms, and its marks are the means around their 10% and 90% points. Its count includes its share of the bonds, so a formally empty shell has one too.", "Energies are from the Fermi level, and states are counted down to −17 eV. A shell may have gaps between its marks, so its centre is a mean and needn't be a level. Weight in a distant band can pull a mark far out, and the centre too.", "Densities of states are of both spins, and are converged to about 5%, except beside narrow peaks and in dips. Those at the Fermi level are averaged over about 0.1 eV, so beside a steep edge they take in its tail.", "The rest of the states lies in shells that aren't named, such as most elements' outer s, or in no orbital, as between the atoms. Most metals' empty p shells aren't projected on, so their neighbours' counts and shares take in part of that weight.", "The empty d shell of Ba is projected on for the shares, and not for the counts.", "The d shell of Ba is wide enough to take in part of the neighbours' states, so its weight at the Fermi level can be too high.", "These states are calculated without spin–orbit coupling, which would split Ba 5p and I 5p."], "structure": {"cell": {"a": 8.013, "b": 13.884, "c": 8.516, "beta": 108.2}, "sites": [["Ba", "4i", 0.2628, 0, 0.7928], ["Ba", "8j", 0.2351, 0.1658, 0.2072], ["P", "2a", 0, 0, 0], ["S", "4g", 0, 0.3331, 0], ["I", "2d", 0, 0.5, 0.5], ["I", "4h", 0, 0.1667, 0.5]], "relaxed_in": "r²SCAN+rVV10", "starting_structure": "a calculated one from the Alexandria database"}, "values": {"filled_shells": {"Ba 5p": {"electrons_per_atom": 6.0, "centre_eV": -14.74, "lower_mark_eV": -15.3, "upper_mark_eV": -14.1}, "P 3p": {"electrons_per_atom": 5.0, "centre_eV": -2.29, "lower_mark_eV": -2.9, "upper_mark_eV": -2.2}, "S 3p": {"electrons_per_atom": 5.4, "centre_eV": -3.99, "lower_mark_eV": -4.4, "upper_mark_eV": -3.9}, "I 5p": {"electrons_per_atom": 5.7, "centre_eV": -5.46, "lower_mark_eV": -5.9, "upper_mark_eV": -4.9}}, "states_at_the_fermi_level_per_eV_per_atom": 0.42, "mean_states_per_eV_per_atom_in_ranges_from_the_fermi_level": {"−1.5 to 0 eV": 0.11, "−0.3 to 0 eV": 0.33, "0 to 0.3 eV": 0.49, "0 to 1.5 eV": 0.63}, "shares_at_the_fermi_level_percent": {"Ba 5d": 91, "I 5p": 2, "S 3p": 1, "P 3p": 1, "the rest": 5}, "states_at_the_fermi_level_per_eV_per_atom_of_its_element": {"Ba 5d": 0.76, "P 3p": 0.043, "S 3p": 0.024, "I 5p": 0.032}}, "ground_state": {"method": "r²SCAN+rVV10", "program": "our DFT code", "energy_above_hull_meV_per_atom": 0, "magnetic_order": "none"}, "notes_on_the_results": {"notes": ["Within 1.5 eV of the Fermi level the density of states, per eV and atom and averaged over about 0.1 eV, is highest (0.89) at +1.05 eV. Unaveraged, it is under 0.002, as in a gap or a very light band, from about −2.18 to −0.73 eV."]}, "run_times": {"this_property": ["Our DFT code, r²SCAN+rVV10 single point with density of states, 2 runs (12 atoms, 180 k-points, 800-point k-mesh for the density of states): 2.3 min each on 16 vCPUs (Intel Xeon).", "Of these, the runs added for the analysis of the shells (methods run: r²SCAN+rVV10) used 37 vCPU-minutes.", "Of these, the runs added for the analysis of the Fermi level (methods run: r²SCAN+rVV10) used 37 vCPU-minutes.", "A calculation may also rest on runs that weren't added for it."]}}